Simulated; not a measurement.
{"material": "amorphous SiO₂/largely crystalline HfO₂ with an oxide layer of 75% Tc and 25% Ge", "family": "dipole layers between amorphous silica and largely crystalline hafnia", "design": {"dopant": "Ge", "codopant": "Tc", "share": 75}, "added_cations_1e14_per_cm2": {"Ge": 1.81, "Tc": 5.44}, "method": "Learned potentials made this structure. NEP89 quenched the two films, and PET-MAD relaxed them, and then, with every mass set to 25 u, melted the middle of the stack at 5000 K, held it at 3200 K for 4.5 ps, cooled it to 1400 K in 9 ps and then to 100 K, and relaxed it. r²SCAN at 500 eV (PAW, Γ point, dipole correction) then relaxed it for up to 12 steps, towards 0.12 eV/Å. Atoms tagged 0 stayed where the potentials put them, and those tagged 2 moved as one body. The undoped stacks' and crystalline oxides' values were calculated beforehand in the DFT code, with the same PAW files. A threshold shift is the vacuum step of a blank, which is the same stack with a layer of HfO₂, less this stack's. In trials with Tc alone, no chain of bonds joined the silica to the hafnia in 8 of 11 cells. The shift of such a cell is that of two separate faces with the oxide between them, and not of a bonded gate stack.", "check_against_measurements": "This method missed its check: for six elements, differences between mean shifts were 0.32 V off, where 0.25 was allowed and predicting no change gives 0.44. That supports a large change's direction, and not its size. The other quantities are unchecked. No measured shift was compared for Ge. No measured shift was compared for Tc.", "limits": "There is no silicon channel, gate metal or fixed charge, and the layer was put at the interface by hand. The potentials have no explicit long-range electrostatics. PET-MAD's energies favour large dipoles more than r²SCAN's do, so it probably exaggerates differences between layers. The slab's free faces can set its gap. The melt's height is fixed by an assumed volume for each oxide, which the added thickness mostly repeats.", "note": "This is one small glass. Its step scatters from glass to glass by 0.6 to 1.2 V, depending on the layer, so only the mean of many is a prediction. A state's shares are as the DFT code divides it among the atoms, and another division would give other shares.", "zero_of_the_shifts": "The blank only adds HfO₂ to HfO₂, which should shift nothing, yet its vacuum step lies 0.26 ± 0.05 V from that of the stack with no layer, for an unknown cause. So the zero of these shifts is unsure by about that much, and those from the blank were mostly more negative than the measured ones.", "r2SCAN": {"vacuum_step_hafnia_less_silica_eV": -1.055, "slab_gap_eV": 0.805, "highest_filled_state_shares": {"Si": 0.0, "O": 0.95, "Hf": 0.05, "Tc": 0.0, "Ge": 0.0}, "lowest_empty_state_shares": {"Si": 0.02, "O": 0.5, "Hf": 0.0, "Tc": 0.48, "Ge": 0.0}, "threshold_shift_V": -0.55, "largest_force_left_eV_per_angstrom": 0.171, "dopants": {"Ge": {"effective_coordination_number": 4.42, "oxygen_bond_angstrom": 1.805, "share_of_its_oxygens_on_Si": 0.57, "share_of_its_oxygens_on_Hf": 0.0}, "Tc": {"effective_coordination_number": 4.18, "oxygen_bond_angstrom": 1.755, "share_of_its_oxygens_on_Si": 0.19, "share_of_its_oxygens_on_Hf": 0.33}}, "Si_O_Si_bridges": 44, "oxygens_on_one_Si": 9, "O_O_bonds": 0}, "structure_from_the_learned_potentials": {"cell_angstrom": [10.5, 10.5, 32.0], "elements": "Si Si O O Si O O Si O Si Si Si O O O O Si Si O O O O Si O O O O O Si O Si O O O O O Si O Si O Si O O O O O O O O O Si O Si Si Si Si O Si O O O O O Si Si O O O O O O Si O Hf O Hf O O O O O O O O O Hf O Hf Hf O O O O O O Hf Hf O Hf Hf O O O O O O Hf Hf O Hf Hf Hf O O Hf O Hf O O Hf O Hf O O Hf Hf O Hf O O O O O O Hf O O O O Hf O Hf O O Tc O O Ge O O O O O O Tc O O O O O O O O Tc O Ge Tc Tc O O O Tc O O O O O", "tags": "011000010001101000101101010110100101011010111000000101110001111011010101222121111121211212211212111121122221112122212222222212112221112211221111111111111111111111111111111111111", "positions_angstrom": [[4.136, 7.156, 6.517], [7.949, 10.207, 14.364], [7.738, 2.632, 11.293], [8.192, 3.64, 8.836], [0.783, 10.255, 6.169], [3.46, 0.611, 9.202], [5.888, 6.121, 8.736], [5.601, 7.17, 11.904], [10.328, 5.417, 8.114], [1.398, 2.364, 6.663], [1.23, 7.497, 6.089], [9.307, 7.321, 13.957], [8.651, 8.773, 14.286], [1.045, 3.868, 6.239], [2.492, 2.903, 10.063], [9.166, 0.664, 9.034], [3.33, 0.616, 7.594], [4.938, 7.411, 9.133], [5.161, 6.009, 12.878], [4.761, 0.127, 7.055], [3.642, 3.849, 13.152], [0.392, 7.247, 14.406], [5.347, 4.935, 7.714], [3.495, 1.181, 11.77], [4.253, 4.158, 8.623], [8.57, 0.742, 15.402], [7.31, 9.97, 7.27], [1.259, 6.542, 10.075], [8.636, 6.66, 11.001], [4.71, 5.647, 6.398], [8.682, 3.561, 10.364], [0.608, 2.029, 8.044], [0.932, 1.259, 5.534], [1.119, 0.725, 10.328], [3.703, 7.352, 8.076], [5.466, 8.574, 12.825], [5.804, 9.42, 7.339], [3.298, 5.278, 10.79], [1.716, 6.711, 13.61], [8.168, 1.87, 6.889], [10.496, 1.529, 9.462], [9.794, 10.191, 6.766], [7.852, 0.39, 12.892], [4.865, 3.162, 11.114], [2.318, 7.525, 12.286], [0.265, 6.257, 5.645], [1.03, 7.616, 7.718], [5.348, 8.243, 6.271], [2.071, 10.156, 7.188], [5.714, 8.797, 8.842], [7.937, 3.423, 7.262], [10.111, 2.815, 10.362], [8.584, 0.428, 7.513], [2.65, 1.318, 10.407], [3.786, 3.88, 10.154], [2.094, 6.157, 11.361], [6.418, 3.913, 7.085], [10.377, 4.962, 6.552], [2.784, 7.264, 5.661], [4.585, 7.466, 10.689], [9.376, 7.164, 12.35], [8.744, 5.052, 10.959], [1.332, 5.416, 12.636], [0.256, 6.779, 8.883], [4.44, 2.34, 12.575], [7.076, 7.096, 11.24], [2.973, 2.084, 6.964], [9.368, 7.282, 9.662], [0.846, 8.879, 5.318], [9.704, 8.882, 17.036], [8.918, 4.305, 6.307], [7.562, 2.01, 12.76], [3.568, 0.312, 26.618], [10.188, 7.31, 25.154], [6.054, 2.061, 24.854], [8.356, 5.548, 22.524], [6.052, 5.56, 24.861], [4.697, 7.335, 23.041], [7.2, 9.116, 21.021], [9.96, 3.806, 22.842], [10.178, 1.706, 21.16], [2.178, 7.234, 22.83], [0.803, 9.058, 24.862], [4.871, 1.914, 21.04], [0.8, 5.561, 24.868], [0.717, 7.22, 21.355], [0.062, 3.728, 19.383], [2.275, 2.061, 26.246], [5.993, 0.245, 21.516], [8.817, 3.809, 26.623], [8.777, 2.066, 24.659], [7.563, 3.944, 19.483], [9.899, 0.258, 23.131], [3.53, 2.068, 24.662], [7.36, 0.263, 23.015], [10.188, 3.81, 25.151], [3.438, 2.161, 22.468], [9.444, 5.881, 20.768], [0.813, 3.627, 21.265], [8.64, 1.922, 22.562], [6.053, 9.059, 24.859], [4.224, 6.265, 20.809], [0.431, 7.819, 19.328], [3.529, 9.058, 24.666], [3.566, 3.81, 26.621], [8.775, 5.559, 24.666], [2.274, 5.559, 26.251], [3.276, 9.01, 22.56], [9.944, 9.596, 20.982], [8.58, 9.124, 22.573], [2.274, 9.059, 26.249], [9.151, 4.883, 18.98], [8.817, 0.313, 26.613], [8.815, 7.31, 26.624], [7.523, 9.059, 26.247], [9.953, 7.378, 22.923], [10.191, 0.311, 25.146], [6.375, 3.809, 26.672], [3.525, 5.559, 24.664], [7.525, 2.061, 26.243], [3.565, 7.309, 26.619], [4.941, 0.311, 25.148], [6.378, 0.312, 26.672], [1.125, 3.809, 26.678], [3.3, 5.538, 22.497], [7.523, 5.559, 26.249], [7.495, 3.65, 22.667], [6.273, 3.505, 20.995], [1.128, 0.311, 26.672], [1.125, 7.312, 26.682], [6.375, 7.311, 26.675], [2.227, 3.809, 22.818], [4.592, 0.321, 23.062], [2.08, 0.356, 22.49], [4.937, 3.81, 25.147], [8.777, 9.056, 24.664], [4.726, 3.875, 22.811], [6.694, 5.557, 21.339], [0.803, 2.062, 24.859], [4.938, 7.308, 25.148], [5.312, 7.566, 15.537], [5.939, 7.456, 21.372], [5.679, 5.409, 17.405], [1.664, 5.494, 21.046], [4.728, 5.81, 18.911], [10.093, 2.476, 16.552], [5.824, 7.184, 19.22], [2.754, 2.99, 14.574], [8.356, 6.232, 14.708], [1.782, 8.954, 21.161], [5.999, 2.173, 13.149], [8.788, 2.647, 13.728], [4.653, 9.161, 21.118], [6.37, 10.059, 14.95], [5.054, 8.901, 14.55], [3.498, 4.17, 15.627], [5.964, 4.986, 14.964], [10.124, 6.099, 17.411], [3.016, 6.465, 14.549], [1.006, 3.077, 14.394], [0.516, 0.585, 14.741], [3.729, 1.652, 14.105], [1.277, 0.282, 19.448], [0.847, 0.251, 21.04], [8.135, 4.544, 16.868], [4.278, 5.202, 14.27], [0.285, 7.725, 17.601], [10.062, 1.943, 14.978], [7.451, 7.378, 22.836], [3.55, 9.527, 14.812], [7.438, 7.17, 16.982], [7.138, 5.739, 16.152], [7.368, 1.72, 20.966], [3.228, 6.213, 18.301], [2.114, 2.171, 20.906], [1.764, 7.98, 16.857], [4.769, 4.183, 19.58]]}, "structure_after_r2SCAN": {"cell_angstrom": [10.5, 10.5, 32.0], "elements": "Si Si O O Si O O Si O Si Si Si O O O O Si Si O O O O Si O O O O O Si O Si O O O O O Si O Si O Si O O O O O O O O O Si O Si Si Si Si O Si O O O O O Si Si O O O O O O Si O Hf O Hf O O O O O O O O O Hf O Hf Hf O O O O O O Hf Hf O Hf Hf O O O O O O Hf Hf O Hf Hf Hf O O Hf O Hf O O Hf O Hf O O Hf Hf O Hf O O O O O O Hf O O O O Hf O Hf O O Tc O O Ge O O O O O O Tc O O O O O O O O Tc O Ge Tc Tc O O O Tc O O O O O", "tags": "011000010001101000101101010110100101011010111000000101110001111011010101222121111121211212211212111121122221112122212222222212112221112211221111111111111111111111111111111111111", "positions_angstrom": [[4.136, 7.156, 6.517], [8.085, 10.235, 14.365], [7.796, 2.723, 11.346], [8.192, 3.64, 8.836], [0.783, 10.255, 6.169], [3.46, 0.611, 9.202], [5.888, 6.121, 8.736], [5.678, 7.142, 11.886], [10.328, 5.417, 8.114], [1.398, 2.364, 6.663], [1.23, 7.497, 6.089], [9.437, 7.364, 13.866], [8.802, 8.817, 14.261], [1.045, 3.868, 6.239], [2.507, 2.903, 10.083], [9.166, 0.664, 9.034], [3.33, 0.616, 7.594], [4.938, 7.411, 9.133], [5.302, 5.951, 12.848], [4.761, 0.127, 7.055], [3.729, 3.886, 13.17], [0.504, 7.284, 14.357], [5.347, 4.935, 7.714], [3.528, 1.196, 11.775], [4.253, 4.158, 8.623], [8.7, 0.748, 15.418], [7.31, 9.97, 7.27], [1.233, 6.488, 10.084], [8.703, 6.715, 10.966], [4.71, 5.647, 6.398], [8.721, 3.607, 10.352], [0.608, 2.029, 8.044], [0.932, 1.259, 5.534], [1.124, 0.735, 10.341], [3.703, 7.352, 8.076], [5.524, 8.52, 12.871], [5.804, 9.42, 7.339], [3.335, 5.287, 10.777], [1.821, 6.713, 13.589], [8.168, 1.87, 6.889], [10.502, 1.526, 9.458], [9.794, 10.191, 6.766], [7.92, 0.452, 12.916], [4.889, 3.171, 11.106], [2.374, 7.514, 12.244], [0.265, 6.257, 5.645], [1.03, 7.616, 7.718], [5.348, 8.243, 6.271], [2.071, 10.156, 7.188], [5.714, 8.797, 8.842], [7.937, 3.423, 7.262], [10.13, 2.827, 10.342], [8.584, 0.428, 7.513], [2.661, 1.315, 10.416], [3.8, 3.878, 10.15], [2.115, 6.139, 11.347], [6.418, 3.913, 7.085], [10.377, 4.962, 6.552], [2.784, 7.264, 5.661], [4.637, 7.464, 10.704], [9.504, 7.266, 12.255], [8.821, 5.108, 10.919], [1.402, 5.404, 12.65], [0.256, 6.779, 8.883], [4.471, 2.364, 12.57], [7.15, 7.139, 11.235], [2.973, 2.084, 6.964], [9.379, 7.339, 9.608], [0.846, 8.879, 5.318], [10.381, 9.522, 17.477], [8.918, 4.305, 6.307], [7.605, 2.069, 12.792], [4.297, 0.71, 26.636], [10.917, 7.708, 25.173], [6.783, 2.458, 24.873], [9.05, 5.968, 22.563], [6.781, 5.957, 24.88], [5.41, 7.744, 23.044], [7.934, 9.508, 21.03], [10.662, 4.205, 22.826], [10.861, 2.075, 21.149], [2.865, 7.63, 22.893], [1.532, 9.456, 24.88], [5.578, 2.304, 21.069], [1.53, 5.959, 24.886], [1.429, 7.667, 21.402], [0.673, 4.196, 19.423], [3.004, 2.459, 26.265], [6.723, 0.646, 21.529], [9.546, 4.207, 26.641], [9.507, 2.463, 24.677], [8.132, 4.396, 19.474], [10.655, 0.645, 23.1], [4.26, 2.465, 24.681], [8.089, 0.661, 23.023], [10.917, 4.208, 25.17], [4.148, 2.564, 22.49], [10.074, 6.363, 20.774], [1.51, 4.029, 21.269], [9.346, 2.334, 22.582], [6.782, 9.457, 24.877], [4.856, 6.734, 20.844], [1.484, 8.047, 19.268], [4.258, 9.456, 24.684], [4.295, 4.208, 26.639], [9.504, 5.957, 24.684], [3.003, 5.957, 26.269], [4.035, 9.387, 22.593], [10.711, 9.798, 21.028], [9.299, 9.502, 22.595], [3.003, 9.456, 26.268], [9.735, 5.334, 19.036], [9.546, 0.71, 26.631], [9.544, 7.708, 26.643], [8.252, 9.456, 26.265], [10.646, 7.741, 22.961], [10.92, 0.708, 25.164], [7.105, 4.207, 26.69], [4.254, 5.957, 24.683], [8.254, 2.459, 26.261], [4.294, 7.707, 26.638], [5.67, 0.708, 25.166], [7.107, 0.71, 26.691], [1.854, 4.206, 26.697], [3.948, 5.926, 22.568], [8.252, 5.956, 26.268], [8.192, 4.057, 22.696], [6.951, 3.905, 21.049], [1.857, 0.709, 26.691], [1.854, 7.71, 26.7], [7.104, 7.708, 26.693], [2.911, 4.195, 22.865], [5.306, 0.71, 23.064], [2.763, 0.758, 22.541], [5.666, 4.208, 25.165], [9.506, 9.454, 24.682], [5.421, 4.291, 22.79], [7.362, 5.965, 21.378], [1.532, 2.46, 24.877], [5.667, 7.706, 25.167], [5.221, 7.702, 15.606], [6.665, 7.866, 21.38], [6.175, 5.586, 17.495], [2.344, 5.898, 21.101], [5.272, 6.197, 19.051], [10.195, 2.401, 16.595], [6.453, 7.52, 19.175], [2.848, 3.079, 14.6], [8.46, 6.255, 14.518], [2.567, 9.344, 21.202], [6.031, 2.197, 13.152], [8.822, 2.695, 13.798], [5.389, 9.559, 21.126], [6.505, 10.067, 14.976], [5.15, 8.988, 14.552], [3.66, 4.217, 15.647], [6.12, 5.122, 15.046], [10.374, 6.695, 17.513], [3.143, 6.476, 14.497], [1.086, 3.168, 14.496], [0.599, 0.649, 14.655], [3.751, 1.694, 14.116], [1.996, 0.637, 19.561], [1.527, 0.624, 21.15], [8.599, 4.842, 16.822], [4.446, 5.235, 14.294], [0.853, 8.166, 17.659], [10.159, 1.994, 14.984], [8.133, 7.788, 22.867], [3.686, 9.722, 14.727], [7.699, 7.427, 16.692], [7.412, 5.863, 16.144], [8.082, 2.143, 20.99], [3.824, 6.611, 18.33], [2.809, 2.56, 20.95], [2.117, 8.24, 16.558], [5.299, 4.573, 19.706]]}, "run_times": ["melt and quench of 2 cells with the learned potential PET-MAD, 64 runs (177 atoms): 2,318 to 9,558 s each on 4 vCPUs (AMD EPYC, Intel Xeon).", "r²SCAN relaxation, 124 runs (177 atoms): 171 to 2,116 s each on 16 vCPUs (AMD EPYC, Intel Xeon).", "HSE06 single point, 3 runs (177 atoms): 938 to 993 s each on 16 vCPUs (AMD EPYC)."]}